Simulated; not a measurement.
{"formula": "MgHg2Cd2Se5", "space_group": "I-4m2", "property": "refractive index and optical absorption", "method": {"name": "r²SCAN+rVV10 by independent particles, moved to HSE06's gap, without excitons, local fields, phonons or spin–orbit coupling", "program": "dft", "known_error": "In our tests on 54 crystals with direct gaps over 1.2 eV, it missed the refractive index measured below the gap by 3% on average, while Abbe numbers were about a quarter too high, and absorption near the edge was often only half the measured."}, "notes": ["If p, d or f levels of Hg form a band edge, spin–orbit coupling mixes them, which can shrink the spread between polarisations.", "The remaining notes are on the crystal's structure and ground state.", "Without spin–orbit coupling, a narrow gap in r²SCAN+rVV10 of a compound of Sb, Te, Hg or Tl can be too wide as well as too narrow."], "caution": "Some of these results are doubtful; see the notes after them.", "structure": {"cell": {"a": 4.307, "c": 30.347}, "sites": [["Mg", "2a", 0, 0, 0], ["Hg", "4e", 0, 0, 0.1987], ["Cd", "4e", 0, 0, 0.403], ["Se", "2c", 0, 0.5, 0.25], ["Se", "4f", 0, 0.5, 0.0463], ["Se", "4f", 0, 0.5, 0.6473]], "relaxed_in": "r²SCAN+rVV10", "starting_structure": "a calculated one, made by putting other elements into a structure from the Materials Project or the Crystallography Open Database and relaxing it with the learned potential PET-OMat"}, "values": {"refractive_index_at_long_wavelengths": 2.7, "electronic_permittivity": 7.31, "refractive_index_at_589_nm": 2.73, "refractive_index_at_589_nm_by_polarisation": {"across c": 2.68, "along c": 2.83}, "birefringence_at_long_wavelengths": 0.048, "birefringence_at_589_nm": 0.153, "abbe_number": null, "onset_of_direct_absorption_at_1_per_μm_eV": 1.01, "onset_above_band_gap_eV": 0.04, "onset_of_direct_absorption_at_10_per_μm_eV": 2.05, "direct_absorption_at_589_nm_per_μm": 11, "efficiency_of_an_ideal_solar_cell_0.5_μm_thick_by_direct_absorption_percent": 29.8}, "ground_state": {"method": "r²SCAN+rVV10", "program": "dft", "energy_above_hull_meV_per_atom": 19, "magnetic_order": "none"}, "notes_on_the_results": {"notes": ["Every transition is moved up by 0.47 eV, which makes the least direct gap 0.97 eV, as in HSE06. That is also its band gap.", "The transition across r²SCAN+rVV10's least direct gap, at Γ, is allowed: its Kane energy 2|p|²/m is 4.8 eV, as a mean over polarisations (7.3 across c and 0.00 along c). That is summed over the 2 transitions within about 0.03 eV of the lowest. Another strong transition lies only 0.13 eV higher, and isn't counted.", "Some polarisation reaches 1 per μm at 0.99 eV, and at 1.12 eV all of them do, a spread of 0.13 eV. By axis, it is first reached at 0.99 eV across c and 1.12 eV along c.", "Up to 8 eV, the mean ε₂, smoothed, has peaks of 7.0 at 3.7 eV, 7.9 at 6.4 eV and 7.5 at 7.5 eV.", "Light of 589 nm lies above the direct gap, so the index there is the real part of a complex one, which we haven't tested and which can change fast with the wavelength. The mean index doesn't rise from 656 nm to 486, where it is 2.75 and 2.73, so it has no Abbe number.", "Sunlight (AM1.5G) offers 49.8 mA/cm² above the band gap of 0.97 eV, of which a film 500 nm thick on a mirror, with no reflection at its front, absorbs 47.4. With only the radiative loss of a perfect absorber with that gap, a film's efficiency would be 29.8%.", "Spin–orbit coupling, which is left out, narrows the least direct gap by 0.11 eV, and may move the onsets by as much.", "The onsets share the error of HSE06's gap. In our tests on 27 semiconductors to which it gave under 1 eV, HSE06 missed the measured gap by 0.2 eV on average."]}, "run_times": {"this_property": ["HSE06 single point with band energies (10 atoms, 49 k-points, bands at 1 k-point): 47 s on 16 vCPUs (AMD EPYC).", "r²SCAN+rVV10 single point with independent-particle optics, 2 runs (10 atoms, 128 k-points): 23 s (1 k-point for the optics, 16 empty bands) and 11 min (51 empty bands) on 4 vCPUs.", "Together these used 60 vCPU-minutes."]}}